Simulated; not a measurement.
{"formula": "Li3PaSe4", "space_group": "P2/c", "property": "electric field gradients and quadrupole couplings", "method": {"name": "r²SCAN", "program": "dft", "known_error": "In our tests on 74 crystals, 83 quadrupole couplings of various elements lay typically 10% from the measured ones, and within 25% four times in five, though small ones can be far off."}, "notes": ["The gradients are for atoms at rest. Vzz is the tensor's principal value of largest size. A coupling is the size of eQVzz/h, for the isotope's tabulated quadrupole moment Q (Stone, IAEA, INDC(NDS)-0833, 2021). A site's number counts its element's sites in the structure's order. The gradients are calculated with harder PAW data than usual, which can change the gradients at elements other than Pa by about a tenth.", "Spin–orbit coupling is left out, which can move the gradients at and beside Pa. In our tests it moved some heavy elements' by next to nothing, and Bi's in Bi₂Se₃ by over half.", "The remaining notes are on the crystal's structure and ground state.", "Few compounds of Pa have been made, so a missing competing phase is likelier than usual.", "The gap in r²SCAN is typically 20 to 30% too narrow, by our tests.", "With spin–orbit coupling a gap in r²SCAN is usually too narrow, so it needn't be nearer the real one than the gap without."], "caution": "Some of these results are doubtful; see the notes after them.", "values": {"sites": {"Li1": {"Vzz_1e21_V_per_m2": -0.051, "asymmetry": 0.26, "isotope": "7Li", "quadrupole_coupling_size_MHz": 0.05, "highest_NQR_line_MHz": 0.025}, "Li2": {"Vzz_1e21_V_per_m2": 0.062, "asymmetry": 0.31, "isotope": "7Li", "quadrupole_coupling_size_MHz": 0.06, "highest_NQR_line_MHz": 0.031}, "Li3": {"Vzz_1e21_V_per_m2": 0.015, "asymmetry": 0.49, "isotope": "7Li", "quadrupole_coupling_size_MHz": 0.015, "highest_NQR_line_MHz": 0.008}, "Pa": {"Vzz_1e21_V_per_m2": 4.55, "asymmetry": 0.75, "Vzz_axis": "at 74° to its shortest bond (to Se)"}, "Se1": {"Vzz_1e21_V_per_m2": -5.26, "asymmetry": 0.45}, "Se2": {"Vzz_1e21_V_per_m2": 1.55, "asymmetry": 0.81}}}, "structure": {"cell": {"a": 6.823, "b": 7.975, "c": 6.961, "beta": 110.09}, "sites": [["Li", "2e", 0, 0.1043, 0.25], ["Li", "2e", 0, 0.6425, 0.25], ["Li", "2f", 0.5, 0.8845, 0.25], ["Pa", "2f", 0.5, 0.3545, 0.25], ["Se", "4g", 0.2454, 0.1246, 0.0071], ["Se", "4g", 0.2581, 0.3856, 0.4997]], "relaxed_in": "r²SCAN", "starting_structure": "a calculated one from the Alexandria database"}, "ground_state": {"method": "r²SCAN", "program": "dft", "energy_above_hull_meV_per_atom": 0, "magnetic_order": "none"}, "notes_on_the_results": {"notes": ["Where the asymmetry is near 1, Vzz's sign and axis say little."]}, "run_times": {"this_property": ["r²SCAN single point with electric field gradients (16 atoms, 120 k-points, 800 eV cutoff): 19 s on 16 vCPUs (AMD EPYC)."]}}